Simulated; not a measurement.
{"formula": "BaSn5", "space_group": "P6/mmm", "property": "relaxed structure and ground state", "method": {"name": "optB86b-vdW", "program": "VASP 6.6.1", "in_general": "The crystal is relaxed with density functional theory in VASP, a plane-wave PAW code, using optB86b-vdW, a nonlocal van der Waals functional, with spin. DFT starts from a learned potential's guess (PET-MAD or PET-OMat) where that lies near the starting structure, and from the starting structure too where the guess goes far. A few collinear magnetic orders are tried wherever a moment survives, and the relaxation keeps the starting symmetry unless such an order lowers it. All this is at 0 K, for perfectly ordered crystals, without zero-point energy, spin–orbit coupling or a Hubbard U. VASP gives the energies, forces and stresses, and our own optimiser moves the atoms and the cell, with the stress corrected for the finite cutoff."}, "values": {"volume_Å3_per_atom": 29.83, "density_g_per_cm3": 6.78, "formation_energy_eV_per_atom": -0.358, "band_gap_eV": 0.0, "magnetic_order": "none"}, "structure": {"cell": {"a": 5.408, "c": 7.066}, "sites": [["Ba", "1a", 0, 0, 0], ["Sn", "1b", 0, 0, 0.5], ["Sn", "4h", "1/3", "2/3", 0.2879]], "relaxed_in": "optB86b-vdW", "starting_structure": "a calculated one from the Materials Project", "before_relaxation": {"space_group": "P6/mmm", "cell": {"a": 5.387, "c": 7.313}, "sites": [["Ba", "1a", 0, 0, 0], ["Sn", "1b", 0, 0, 0.5], ["Sn", "4h", "1/3", "2/3", 0.296]]}}, "notes_on_the_results": {"notes": ["Relaxed BaSn₅: space group P6/mmm, 6 atoms in the primitive cell, 29.83 Å³ per atom, 6.78 g/cm³", "Neighbours: Ba has 14 Sn (2 at 3.53 and 12 at 3.73 Å). Sn1 has 12 Sn at 3.46 Å and 2 Ba at 3.53 Å. Sn2 has 7 Sn (1 at 3.00, 3 at 3.12 and 3 at 3.46 Å) and 3 Ba at 3.73 Å.", "Formation energy: −0.358 eV per atom, from bcc Ba (space group Im-3m) and white Sn (space group I4_1/amd; optB86b-vdW puts this form 23 meV per atom lower than grey Sn).", "Magnetism: no moments survive from a start with parallel spins.", "Band gap (optB86b-vdW): none, so it is a metal. The density of states at the Fermi level, averaged over about 0.1 eV, is 0.55 per eV per atom."]}, "run_times": {"this_calculation": ["VASP, optB86b-vdW single point, 2 runs (6 atoms): 44 s (48 k-points, spin-polarised, light settings) and 68 s (384 k-points) on 16 vCPUs (AMD EPYC).", "The learned potential PET-OMat, finite-difference Hessian to precondition DFT's relaxation, 2 runs (6 atoms): 12 s each on 4 vCPUs (AMD EPYC).", "VASP, optB86b-vdW relaxation, 2 runs (6 atoms, 4 steps): 2.8 min (144 k-points) and 3.4 min (384 k-points) on 16 vCPUs (AMD EPYC).", "VASP, optB86b-vdW single point with band energies (6 atoms, 384 k-points, bands at 78 k-points): 1.9 min on 16 vCPUs (AMD EPYC).", "Together these used 2.7 vCPU-hours."]}}